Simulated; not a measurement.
{"formula": "Eu2SnO4", "space_group": "Pbam", "property": "magnetic moments under pressure", "method": {"name": "r²SCAN, from cells of slightly less and more volume with the shape and atoms relaxed, at 0 K", "program": "dft", "known_error": "In our tests of r²SCAN on three strongly magnetic metals, the net moment's fall with pressure was within 12% of the measured one in two of them, but three times too small in YFe₂, and in 29 crystals whose d ln m/d ln V was 1 or more, another meta-GGA found no magnetic order in half, and typically differed by a factor of two in the rest."}, "notes": ["The values leave out spin–orbit coupling.", "The remaining notes are on the crystal's structure and ground state.", "r²SCAN puts Eu's filled 4f levels too high, which narrows the gap of a compound of divalent Eu or closes it, and its volume can be 5% too small.", "Without a U, r²SCAN can turn an insulating oxide or halide with moments into a metal.", "r²SCAN can choose the wrong magnetic order in a metal."], "caution": "The crystal's structure or ground state is in some doubt; see the notes after the results.", "values": {"log_moment_slope_with_log_volume": -0.02, "hydrostatic_bulk_modulus_GPa": 120}, "structure": {"cell": {"a": 6.042, "b": 9.982, "c": 3.375}, "sites": [["Eu", "4g", 0.0671, 0.3232, 0], ["Sn", "2b", 0, 0, 0.5], ["O", "4g", 0.2132, 0.05, 0], ["O", "4h", 0.1314, 0.8106, 0.5]], "relaxed_in": "r²SCAN", "starting_structure": "a calculated one from the Open Quantum Materials Database"}, "ground_state": {"method": "r²SCAN", "program": "dft", "energy_above_hull_meV_per_atom": 122, "magnetic_order": "ferromagnetic"}, "notes_on_the_results": {"notes": ["With 2% less and more volume (steps of 0.02 in ln V), and the shape and atoms relaxed, in the same magnetic order, the pressure changes by +2.49 and −2.30 GPa, which is a bulk modulus of 120 GPa. Each 1% of volume changes a by 0.20%, b by 0.48% and c by 0.32%.", "The integral of the spin density's size, which is 2.02 μB per atom, changes by +0.04% when squeezed and by −0.04% when stretched, so d ln m/d ln V is −0.02. The net moment changes by +0.010 and −0.008 μB per formula unit.", "The remaining notes are on the crystal's structure and ground state.", "Learned potentials relaxed some other structures of this formula and put them higher, and DFT didn't calculate them, so one may still be lower.", "Going by its formulas, the lowest mixture of competing phases holds more trivalent Eu than the crystal does. r²SCAN binds that ion too weakly, and so puts the crystal too low against that mixture.", "Spin–orbit coupling takes the ground state's density of states at the Fermi level from 0.53 to 0.01 per eV per atom. So large a change may come from a sharp peak, and is then unreliable."]}, "run_times": {"this_property": ["r²SCAN relaxation in a fixed cell, 6 runs (14 atoms, 448 k-points, spin-polarised): from 24 s (2 steps) to 70 s (4 steps) on 16 vCPUs, summing to 4.0 min."]}}